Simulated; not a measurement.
{"formula": "Sc2NiPt3", "space_group": "Cmmm", "property": "optical response and colour of a metal", "method": {"name": "r²SCAN", "program": "dft", "known_error": "In our tests on 21 metals, its reflectance near 633 nm missed the measured one by 4 percentage points in the median, but by 19 to 28 in copper, TiN and AuAl₂, and in an earlier test by 38 in VN."}, "notes": ["The spectrum is that of independent particles, without local fields or spin–orbit coupling. The free electrons' damping isn't calculated, but taken as 0.1 eV. The transitions between bands are smeared by 0.1 eV, and their lifetimes, which would smooth peaks and dips, are left out.", "A reflectance is a flat surface's at normal incidence, and the colour is that of its mirror reflection in daylight. They and ε are means over polarisations. The film is free-standing and has that mean ε, and the sunlight is AM1.5G. The sphere is far smaller than the wavelength, and a value for a range is a mean over photon energy.", "The lowest plasmon is taken as the first energy at which ε₁ rises through zero with an ε₂ under 2, or under 5 if that zero is sharp. The strongest peak of energy loss can lie far higher. Over 8 eV ε₁ often grazes zero, so the plasmon can be many eV wide, and another zero could have counted. Its energy hasn't been tested against measurement."], "structure": {"cell": {"a": 3.975, "b": 12.278, "c": 3.825}, "sites": [["Sc", "4i", 0, 0.3472, 0], ["Ni", "2a", 0, 0, 0], ["Pt", "2c", 0.5, 0, 0.5], ["Pt", "4j", 0, 0.1636, 0.5]], "relaxed_in": "r²SCAN", "starting_structure": "a guess, made by putting other elements into another crystal's structure, and relaxing or resizing it with learned potentials"}, "values": {"unscreened_plasma_energy_of_free_electrons_eV": 4.26, "least_unscreened_plasma_energy_over_polarisations_eV": 3.72, "polarisation_of_plasmon_and_onset": "along a", "lowest_plasmon_eV": 12.21, "interband_onset_eV": null, "reflectance_percent": {"450 nm": 55, "550 nm": 56, "633 nm": 55, "650 nm": 55}, "permittivity_at_633_nm": {"ε1": 5.4, "ε2": 26}, "interband_ε2": {"0.5 eV": 23, "0.75 eV": 24, "1 eV": 31, "1.25 eV": 27, "1.5 eV": 28, "2 eV": 26, "3 eV": 17, "5 eV": 9.9}, "colour_CIELAB": {"L*": 79, "a*": -2, "b*": 1, "C*": 2}, "sunlight_absorbed_by_an_opaque_piece_percent": 43, "daylight_through_a_10_nm_film_percent": 17, "width_of_hyperbolic_range_eV": 0.0, "absorption_of_a_small_sphere_in_water_um2_per_um3": {"400 to 700 nm": 12, "700 to 1350 nm": 4.0}, "mean_interband_ε2_from_800_to_2500_nm": 26}, "ground_state": {"method": "r²SCAN", "program": "dft", "energy_above_hull_meV_per_atom": 0, "magnetic_order": "none"}, "notes_on_the_results": {"notes": ["The free electrons' plasma energy is 4.26 eV (4.6 along a, 3.7 along b and 4.4 along c). The plasmon is given for light polarised along a, where the crystal conducts best. That polarisation's ε₁ first rises through zero at 0.79 eV, but with an ε₂ of 24 that is too damped to count as a plasmon. The lowest zero that is sharp, or has little loss, is the plasmon at 12.21 eV.", "Up to 8 eV, the mean ε₂ of the transitions between bands has a local peak of 32 at 1.1 eV. For light polarised along a, the ε₂ of the transitions between bands is already over 1 at 0.3 eV, the lowest energy that is looked at, so no onset is given. A clear window, in which it stays under 1 just above the plasmon, is looked for only where the plasmon lies under 5 eV.", "At 633 nm, depending on the polarisation, it reflects 56% along a, 59% along b and 49% along c, a contrast of 9 points by the unrounded values.", "The absorption of a small sphere of it in water has no strong, clear peak between 0.5 and 5 eV, but rises to 54 μm² per μm³ by 5 eV. The sphere's plasmon needs ε₁ near −3.5 and a small ε₂.", "From 2.91 eV to 4.65 eV, ε₁ is negative for one polarisation and positive for another, and that is the widest of several such stretches. But to count as hyperbolic it has to be larger in size than ε₂ in both, and no such range is 0.05 eV wide. Within that stretch it comes nearest at 3.12 eV, where ε is −1.9 + 16i along a, −4.4 + 17i along b and 2.7 + 14i along c."]}, "run_times": {"this_property": ["r²SCAN single point with independent-particle optics (6 atoms, 648 k-points, 59 empty bands): 7.9 min on 4 vCPUs (AMD EPYC)."]}}